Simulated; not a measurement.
{"formula": "CaIrGe2", "space_group": "Cmcm", "property": "Mössbauer parameters", "of": {"nucleus": "193Ir"}, "method": {"name": "r²SCAN", "program": "dft", "known_error": "These runs use's own PAW data, which differ from the ground state's."}, "notes": ["Spin–orbit coupling is left out, which can move the gradients at and beside Ir. In our tests it moved some heavy elements' by next to nothing, and Bi's in Bi₂Se₃ by over half.", "Where the asymmetry is near 1, the signs and Vzz's axis say little."], "structure": {"cell": {"a": 4.397, "b": 17.584, "c": 4.138}, "sites": [["Ca", "4c", 0, 0.1073, 0.25], ["Ir", "4c", 0, 0.3221, 0.25], ["Ge", "4c", 0, 0.4588, 0.25], ["Ge", "4c", 0, 0.7537, 0.25]], "relaxed_in": "r²SCAN", "starting_structure": "a calculated one from the Open Quantum Materials Database"}, "values": {"sites": {"Ir": {"isomer_shift_mm_per_s": 0.72, "quadrupole_splitting_mm_per_s": 1.71, "Vzz_1e21_V_per_m2": 10.0, "asymmetry": 0.82, "Vzz_axis": "along c"}}}, "ground_state": {"method": "r²SCAN", "program": "dft", "energy_above_hull_meV_per_atom": 23, "magnetic_order": "none"}, "notes_on_the_results": {"notes": ["The parameters are for atoms at rest. Velocities are for the γ ray of 73 keV. The splitting has the sign of eQVzz, for the ground level's tabulated quadrupole moment Q of +751 mb (Stone, IAEA, INDC(NDS)-0833, 2021).", "By Löwdin's projections in the DFT code, Ir's d orbitals hold 8.16 electrons, and dxy + dx²−y² − (dxz + dyz)/2 − dz² is −0.03, with z along the axis of Vzz. These counts move charge from anions to cations, so they compare only between sites with like neighbours, and to about 0.03 electron. A positive imbalance makes Vzz more positive, but uneven p orbitals, which aren't counted, often outweigh it.", "The isomer shift is against Ir metal, from the density at the nucleus by a straight line that is fitted to the measured shifts of 7 sites. So few sites make the known error itself unsure, and five of them are complex ions, which we calculated in salts of our own choice."]}, "run_times": {"this_property": ["r²SCAN single point with electric field gradients (8 atoms, 2,560 k-points): 4.1 min on 4 vCPUs (Intel Xeon).", "r²SCAN single point with electric field gradients on a coarser k-mesh as a check (8 atoms, 1,152 k-points): 77 s on 4 vCPUs (Intel Xeon).", "r²SCAN single point (8 atoms, 512 k-points): 33 s on 4 vCPUs (AMD EPYC).", "Together these used 24 vCPU-minutes."]}}